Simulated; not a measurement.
{"formula": "Pb2B2S5", "space_group": "P4_12_12", "property": "refractive index and optical absorption", "method": {"name": "r²SCAN with spin–orbit coupling, by independent particles, with the shift that would give HSE06's gap without the coupling, and without excitons, local fields or phonons", "program": "dft", "known_error": "In our tests it missed 15 measured gaps of compounds of Tl, Pb or Bi by 0.4 eV on average, mostly too low, and eight refractive indices were 4% too high."}, "notes": ["Each transition is smeared by 0.1 eV, which limits how well an onset is placed.", "Local fields, which are strong in a molecule or a molecular ion, would lower the index most along its bonds, and can halve the birefringence.", "The remaining notes are on the crystal's structure and ground state.", "Without spin–orbit coupling, the gap in r²SCAN of a compound of Pb, Bi or Po can be far wider than the real one, as it is in PbTe and Bi₂Te₃.", "With spin–orbit coupling a gap in r²SCAN is usually too narrow, so it needn't be nearer the real one than the gap without."], "caution": "Some of these results are doubtful; see the notes after them.", "structure": {"cell": {"a": 9.702, "c": 15.662}, "sites": [["Pb", "8b", 0.0491, 0.3537, 0.0876], ["Pb", "8b", 0.0575, 0.7663, 0.07], ["B", "8b", 0.068, 0.0942, 0.8157], ["B", "8b", 0.0741, 0.7718, 0.8192], ["S", "4a", 0.4016, 0.4016, 0], ["S", "4a", 0.7356, 0.7356, 0], ["S", "8b", 0.066, 0.934, 0.6098], ["S", "8b", 0.0717, 0.2515, 0.8885], ["S", "8b", 0.0737, 0.6157, 0.8955], ["S", "8b", 0.0947, 0.235, 0.2517]], "relaxed_in": "r²SCAN", "starting_structure": "a calculated one from the Materials Project"}, "values": {"refractive_index_at_long_wavelengths": 2.86, "electronic_permittivity": 8.19, "refractive_index_at_589_nm": 3.3, "refractive_index_at_589_nm_by_polarisation": {"across c": 3.36, "along c": 3.19}, "birefringence_at_long_wavelengths": 0.092, "birefringence_at_589_nm": 0.171, "abbe_number": null, "onset_of_direct_absorption_at_1_per_μm_eV": 2.18, "onset_above_band_gap_eV": 0.2, "onset_of_direct_absorption_at_10_per_μm_eV": 2.55, "direct_absorption_at_589_nm_per_μm": 0.41, "efficiency_of_an_ideal_solar_cell_0.5_μm_thick_by_direct_absorption_percent": 17.8}, "ground_state": {"method": "r²SCAN", "program": "dft", "energy_above_hull_meV_per_atom": 0, "magnetic_order": "none"}, "notes_on_the_results": {"notes": ["Every transition is moved up by 0.43 eV, which without the coupling would make the least direct gap 2.47 eV, as in HSE06. The coupling narrows r²SCAN's least direct gap by 0.45 eV, to 1.60 eV, which the shift makes 2.03 eV. It narrows r²SCAN's band gap by 0.41 eV, and the same change turns the 2.39 eV in HSE06 into 1.98 eV.", "The absorption at 589 nm is rough: near that height above the edge, a sum on this k-mesh without the coupling is up to 80% off the converged absorption. The absorption that is given below without the coupling is the converged one.", "The polarisations' onsets lie close together: their spread, from where one reaches 1 per μm to where all do, is 0.03 eV.", "Up to 9 eV, the mean ε₂, smoothed by 0.1 eV, has a peak of 9.3 at 3.8 eV.", "Light of 589 nm lies above the direct gap, so the index there is the real part of a complex one, which we haven't tested and which can change fast with the wavelength. The mean index rises by 0.4620 from 656 to 486 nm, for an Abbe number of 5.0, which doesn't count, since the crystal absorbs at or near those wavelengths.", "Sunlight (AM1.5G) offers 15.0 mA/cm² above the band gap of 1.98 eV, of which a film 500 nm thick on a mirror, with no reflection at its front, absorbs 11.6. With only the radiative loss of a perfect absorber with that gap, a film's efficiency would be 17.8%.", "Without the coupling, by the same functional and shift, absorption would reach 1 per μm at 2.63 eV, which is 0.24 eV above its band gap of 2.39 eV; the index at 589 nm would be 3.03; a film's efficiency would be 9.7%.", "The remaining notes are on the crystal's structure and ground state.", "The ground state's band edges weren't searched for again with spin–orbit coupling, so its gap with that may be too wide."]}, "run_times": {"this_property": ["r²SCAN single point (72 atoms, 8 k-points): 33 s on 16 vCPUs (Intel Xeon).", "HSE06 single point with band energies (72 atoms, 4 k-points, bands at 4 k-points): 2.5 min on 32 vCPUs (Intel Xeon).", "r²SCAN+SOC single point with band energies (72 atoms, 8 k-points, with a search for the band edges over many further k-points): 80 s on 16 vCPUs (AMD EPYC).", "r²SCAN+SOC single point with independent-particle optics (72 atoms, 32 k-points, 256-point k-mesh for the optics, 1,070 bands): 47 min on 16 vCPUs (Intel Xeon).", "r²SCAN single point with independent-particle optics, 2 runs (72 atoms, 535 bands): 73 s (18 k-points, k·p interpolation between the k-points) and 4.3 min (32 k-points, 256-point k-mesh for the optics) on 16 vCPUs (AMD EPYC).", "Together these used 16 vCPU-hours."]}}